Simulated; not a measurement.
{"formula": "IF7", "space_group": "Aea2", "property": "electric field gradients and quadrupole couplings", "method": {"name": "r²SCAN+rVV10", "program": "dft", "known_error": "In our tests on 74 crystals, 83 quadrupole couplings of various elements lay typically 10% from the measured ones, and within 25% four times in five, though small ones can be far off."}, "notes": ["The gradients are for atoms at rest. Vzz is the tensor's principal value of largest size. A coupling is the size of eQVzz/h, for the isotope's tabulated quadrupole moment Q (Stone, IAEA, INDC(NDS)-0833, 2021). A site's number counts its element's sites in the structure's order.", "Spin–orbit coupling is left out, which can move the gradients at and beside I. In our tests it moved some heavy elements' by next to nothing, and Bi's in Bi₂Se₃ by over half.", "The remaining notes are on the crystal's structure and ground state.", "In a crystal of molecules, the gap in r²SCAN+rVV10 was typically 35 to 45% narrower than by G₀W₀ in our tests."], "caution": "The crystal's structure or ground state is in some doubt; see the notes after the results.", "values": {"sites": {"I": {"Vzz_1e21_V_per_m2": 5.42, "asymmetry": 0.18, "Vzz_axis": "towards a neighbouring F", "isotope": "127I", "quadrupole_coupling_size_MHz": 90.2, "highest_NQR_line_MHz": 26.9}, "F1": {"Vzz_1e21_V_per_m2": 25.3, "asymmetry": 0.27}, "F2": {"Vzz_1e21_V_per_m2": 25.7, "asymmetry": 0.26}, "F3": {"Vzz_1e21_V_per_m2": 25.0, "asymmetry": 0.13}, "F4": {"Vzz_1e21_V_per_m2": 25.4, "asymmetry": 0.26}}}, "structure": {"cell": {"a": 8.797, "b": 8.451, "c": 5.931}, "sites": [["I", "4a", 0, 0, 0], ["F", "4a", 0, 0, 0.3152], ["F", "8b", 0.1005, 0.08, 0.745], ["F", "8b", 0.1675, 0.3736, 0.5114], ["F", "8b", 0.1043, 0.1825, 0.0907]], "relaxed_in": "r²SCAN+rVV10", "starting_structure": "a calculated one from the Materials Project"}, "ground_state": {"method": "r²SCAN+rVV10", "program": "dft", "energy_above_hull_meV_per_atom": 0, "magnetic_order": "none"}, "notes_on_the_results": {"notes": ["By Löwdin's projections, I's p orbital along the axis of Vzz holds 0.70 electrons, and the two across it 0.71 each on average. These counts move charge from anions to cations, so they compare only between sites with like neighbours, and to about 0.03 electron. In our tests an imbalance of under 0.2 electron followed the gradient poorly.", "The remaining notes are on the crystal's structure and ground state.", "The crystal's relaxation moved far from the starting structure."]}, "run_times": {"this_property": ["r²SCAN+rVV10 single point with electric field gradients (16 atoms, 180 k-points): 55 s on 4 vCPUs (Intel Xeon).", "r²SCAN+rVV10 single point (16 atoms, 180 k-points): 76 s on 4 vCPUs (Intel Xeon).", "Together these used 8.7 vCPU-minutes."]}}